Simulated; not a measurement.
{"series": "surface segregation, as the face changes (dopant: Sb; its sublattice: anion sites; crystal: AlAs; cover: none)", "what_changes": "the face", "about": "These values are gathered from the members' own records, and the series may have further members that aren't given here. A pair of members is compared in the methods that have both. The methods disagree on it if two put it in opposite orders, each by more than any stated margin, and it's otherwise too close to tell if one is within that margin. Signs are counted likewise. A percentage is null where the mean size is within the margin. Agreement between methods doesn't show that they're right.", "quantities": [{"quantity": "the segregation energy from a deep layer to the lowest site in the outermost layer of the atoms that it replaces, with any cover left in place, in eV", "methods_and_checks": ["Plane-wave PAW DFT on slabs in the DFT code, with no zero-point terms. The structures were relaxed with r²SCAN+rVV10, and any other method is a single point on those. This sort of step missed our check against measurements. Against 6 measured segregation enthalpies on Si(001) and Ge(001), r²SCAN+rVV10 was off by 0.29 eV on average (53% of their mean size), and too low in 4. On the same structures the error was 0.30 eV (53%) in HSE06-D3(BJ), 0.26 eV (47%) in rev-vdW-DF2, 0.28 eV (51%) in RPBE. Of 9 differences over 0.3 eV between those cases, r²SCAN+rVV10 had the right sign in 8, and was off by 0.39 eV (72%) on average. The references are all one laboratory's, from growth that may not have reached equilibrium, and no compound was checked. RPBE has no dispersion term, so can put a state that dispersion binds, as it does a large adsorbed molecule, far too high. The methods' agreement is therefore also counted without it. "], "members": [{"member": "(001)-c(4×4)β", "r²SCAN+rVV10": -1.15, "HSE06-D3(BJ)": -1.06, "rev-vdW-DF2": -1.04, "RPBE": -1.03, "ωB97M-V": -1.11}, {"member": "(110)", "r²SCAN+rVV10": -0.45, "HSE06-D3(BJ)": -0.38, "rev-vdW-DF2": -0.45, "RPBE": -0.46, "ωB97M-V": -0.4}], "agreement": {"margin": 0.03, "all methods but RPBE": {"on_each_member's_sign": {"agree": 2, "disagree": 0}, "on_each_pair's_order": {"agree": 1, "disagree": 0}}, "all methods": {"on_each_member's_sign": {"agree": 2, "disagree": 0}, "on_each_pair's_order": {"agree": 1, "disagree": 0}}, "HSE06-D3(BJ) against r²SCAN+rVV10": {"on_each_member's_sign": {"agree": 2, "disagree": 0}, "on_each_pair's_order": {"agree": 1, "disagree": 0}, "mean_difference": 0.08, "mean_absolute_difference_as_percent_of_the_mean_size": 10.0, "mean_absolute_difference_in_changes_between_members_as_percent_of_their_mean_size": 2.9}, "rev-vdW-DF2 against r²SCAN+rVV10": {"on_each_member's_sign": {"agree": 2, "disagree": 0}, "on_each_pair's_order": {"agree": 1, "disagree": 0}, "mean_difference": 0.055, "mean_absolute_difference_as_percent_of_the_mean_size": 6.9, "mean_absolute_difference_in_changes_between_members_as_percent_of_their_mean_size": 15.7}, "ωB97M-V against r²SCAN+rVV10": {"on_each_member's_sign": {"agree": 2, "disagree": 0}, "on_each_pair's_order": {"agree": 1, "disagree": 0}, "mean_difference": 0.045, "mean_absolute_difference_as_percent_of_the_mean_size": 5.6, "mean_absolute_difference_in_changes_between_members_as_percent_of_their_mean_size": 1.4}, "RPBE against r²SCAN+rVV10": {"on_each_member's_sign": {"agree": 2, "disagree": 0}, "on_each_pair's_order": {"agree": 1, "disagree": 0}, "mean_difference": 0.055, "mean_absolute_difference_as_percent_of_the_mean_size": 8.1, "mean_absolute_difference_in_changes_between_members_as_percent_of_their_mean_size": 18.6}}}, {"quantity": "the segregation energy from a deep layer to the lowest site in the second outermost layer of the atoms that it replaces, with any cover left in place, in eV", "methods_and_checks": ["Plane-wave PAW DFT on slabs in the DFT code, with no zero-point terms. The structures were relaxed with r²SCAN+rVV10, and any other method is a single point on those. This sort of step missed our check against measurements. Against 6 measured segregation enthalpies on Si(001) and Ge(001), r²SCAN+rVV10 was off by 0.29 eV on average (53% of their mean size), and too low in 4. On the same structures the error was 0.30 eV (53%) in HSE06-D3(BJ), 0.26 eV (47%) in rev-vdW-DF2, 0.28 eV (51%) in RPBE. Of 9 differences over 0.3 eV between those cases, r²SCAN+rVV10 had the right sign in 8, and was off by 0.39 eV (72%) on average. The references are all one laboratory's, from growth that may not have reached equilibrium, and no compound was checked. RPBE has no dispersion term, so can put a state that dispersion binds, as it does a large adsorbed molecule, far too high. The methods' agreement is therefore also counted without it. "], "members": [{"member": "(001)-c(4×4)β", "r²SCAN+rVV10": -0.63, "HSE06-D3(BJ)": -0.57, "rev-vdW-DF2": -0.59, "RPBE": -0.57, "ωB97M-V": -0.59}, {"member": "(110)", "r²SCAN+rVV10": -0.07, "HSE06-D3(BJ)": -0.05, "rev-vdW-DF2": -0.07, "RPBE": -0.07, "ωB97M-V": -0.05}], "agreement": {"margin": 0.03, "all methods but RPBE": {"on_each_member's_sign": {"agree": 2, "disagree": 0}, "on_each_pair's_order": {"agree": 1, "disagree": 0}}, "all methods": {"on_each_member's_sign": {"agree": 2, "disagree": 0}, "on_each_pair's_order": {"agree": 1, "disagree": 0}}, "HSE06-D3(BJ) against r²SCAN+rVV10": {"on_each_member's_sign": {"agree": 2, "disagree": 0}, "on_each_pair's_order": {"agree": 1, "disagree": 0}, "mean_difference": 0.04, "mean_absolute_difference_as_percent_of_the_mean_size": 11.4, "mean_absolute_difference_in_changes_between_members_as_percent_of_their_mean_size": 7.1}, "rev-vdW-DF2 against r²SCAN+rVV10": {"on_each_member's_sign": {"agree": 2, "disagree": 0}, "on_each_pair's_order": {"agree": 1, "disagree": 0}, "mean_difference": 0.02, "mean_absolute_difference_as_percent_of_the_mean_size": 5.7, "mean_absolute_difference_in_changes_between_members_as_percent_of_their_mean_size": 7.1}, "ωB97M-V against r²SCAN+rVV10": {"on_each_member's_sign": {"agree": 2, "disagree": 0}, "on_each_pair's_order": {"agree": 1, "disagree": 0}, "mean_difference": 0.03, "mean_absolute_difference_as_percent_of_the_mean_size": 8.6, "mean_absolute_difference_in_changes_between_members_as_percent_of_their_mean_size": 3.6}, "RPBE against r²SCAN+rVV10": {"on_each_member's_sign": {"agree": 2, "disagree": 0}, "on_each_pair's_order": {"agree": 1, "disagree": 0}, "mean_difference": 0.03, "mean_absolute_difference_as_percent_of_the_mean_size": 8.6, "mean_absolute_difference_in_changes_between_members_as_percent_of_their_mean_size": 10.7}}}]}